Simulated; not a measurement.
{"formula": "ScCo2BC", "space_group": "Cmcm", "property": "optical response and colour of a metal", "method": {"name": "r²SCAN", "program": "dft", "known_error": "In our tests on 21 metals, its reflectance near 633 nm missed the measured one by 4 percentage points in the median, but by 19 to 28 in copper, TiN and AuAl₂, and in an earlier test by 38 in VN."}, "notes": ["The spectrum is that of independent particles, without local fields or spin–orbit coupling. The free electrons' damping isn't calculated, but taken as 0.1 eV. The transitions between bands are smeared by 0.1 eV, and their lifetimes, which would smooth peaks and dips, are left out.", "A reflectance is a flat surface's at normal incidence, and the colour is that of its mirror reflection in daylight. They and ε are means over polarisations. The film is free-standing and has that mean ε, and the sunlight is AM1.5G. The sphere is far smaller than the wavelength, and a value for a range is a mean over photon energy.", "The lowest plasmon is taken as the first energy at which ε₁ rises through zero with an ε₂ under 2, or under 5 if that zero is sharp. The strongest peak of energy loss can lie far higher. Over 8 eV ε₁ often grazes zero, so the plasmon can be many eV wide, and another zero could have counted. Its energy hasn't been tested against measurement.", "The remaining notes are on the crystal's structure and ground state.", "r²SCAN puts the magnetic metals Cr, Fe and Co too low in energy beside many of their compounds, so one that has been made can seem unstable, most of all where that element is among its competing phases."], "values": {"unscreened_plasma_energy_of_free_electrons_eV": 3.38, "least_unscreened_plasma_energy_over_polarisations_eV": 3.05, "polarisation_of_plasmon_and_onset": "along c", "lowest_plasmon_eV": 10.15, "interband_onset_eV": null, "reflectance_percent": {"450 nm": 50, "550 nm": 54, "633 nm": 54, "650 nm": 54}, "permittivity_at_633_nm": {"ε1": 0.31, "ε2": 22}, "interband_ε2": {"0.5 eV": 59, "0.75 eV": 34, "1 eV": 35, "1.25 eV": 32, "1.5 eV": 27, "2 eV": 21, "3 eV": 13, "5 eV": 8.4}, "colour_CIELAB": {"L*": 78, "a*": -1, "b*": 4, "C*": 4}, "sunlight_absorbed_by_an_opaque_piece_percent": 44, "daylight_through_a_10_nm_film_percent": 22, "width_of_hyperbolic_range_eV": 0.0, "absorption_of_a_small_sphere_in_water_um2_per_um3": {"400 to 700 nm": 14, "700 to 1350 nm": 4.9}, "mean_interband_ε2_from_800_to_2500_nm": 35}, "structure": {"cell": {"a": 3.318, "b": 9.854, "c": 6.285}, "sites": [["Sc", "4c", 0, 0.4507, 0.25], ["Co", "8f", 0, 0.1711, 0.0605], ["B", "4c", 0, 0.7327, 0.25], ["C", "4a", 0, 0, 0]], "relaxed_in": "r²SCAN", "starting_structure": "a calculated one from the Alexandria database"}, "ground_state": {"method": "r²SCAN", "program": "dft", "energy_above_hull_meV_per_atom": 69, "magnetic_order": "none"}, "notes_on_the_results": {"notes": ["The free electrons' plasma energy is 3.38 eV (3.0 along a, 3.5 along b and 3.6 along c). The plasmon is given for light polarised along c, where the crystal conducts best. That polarisation's ε₁ first rises through zero at 0.88 eV, but with an ε₂ of 26 that is too damped to count as a plasmon. The lowest zero that is sharp, or has little loss, is the plasmon at 10.15 eV.", "For light polarised along c, the ε₂ of the transitions between bands is already over 1 at 0.3 eV, the lowest energy that is looked at, so no onset is given. A clear window, in which it stays under 1 just above the plasmon, is looked for only where the plasmon lies under 5 eV.", "At 633 nm, by axis, ε is 3.1 + 17i along a, −8.2 + 30i along b and 6.0 + 18i along c. Depending on the polarisation, it reflects 48% along a, 65% along b and 48% along c, a contrast of 18 points by the unrounded values.", "The absorption of a small sphere of it in water has no strong, clear peak between 0.5 and 5 eV, but rises to 55 μm² per μm³ by 5 eV. The sphere's plasmon needs ε₁ near −3.5 and a small ε₂.", "From 0.99 eV to 4.03 eV, ε₁ is negative for one polarisation and positive for another, and that is the widest of several such stretches. But to count as hyperbolic it has to be larger in size than ε₂ in both, and no such range is 0.05 eV wide. Within that stretch it comes nearest at 2.72 eV, where ε is 4.0 + 12i along a, −8.3 + 20i along b and 2.8 + 13i along c."]}, "run_times": {"this_property": ["r²SCAN single point with independent-particle optics (10 atoms, 540 k-points, 270-point k-mesh for the optics, 118 bands, k·p interpolation between the k-points): 68 s on 4 vCPUs (AMD EPYC)."]}}